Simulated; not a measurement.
{"formula": "Al", "space_group": "Im-3m", "property": "relaxed structure and formation energy", "method": {"name": "r²SCAN", "program": "dft", "known_error": "On elements in our tests, it missed measured volumes by 1.5% on average."}, "notes": ["A learned potential took the relaxation's first steps, and DFT finished it. No distortion of lower symmetry was looked for, except any that an order of spins or orbitals brings, so the crystal may be unstable against one.", "The hull is built from a list of measured and predicted phases of these elements, in the same method. Most of those were relaxed by a learned potential and then loosely by DFT, which in a few left the potential's cell as it was.", "The states at the Fermi level are averaged over about 0.1 eV.", "The formation energy is relative to fcc Al.", "A real form can lie above another if it is made at high pressure or temperature. DFT can also misrank two forms, as r²SCAN puts rutile above anatase, and hcp Co above bcc."], "caution": "Some of these results are doubtful; see the notes after them.", "structure": {"cell": {"a": 3.189}, "sites": [["Al", "2a", 0, 0, 0]], "relaxed_in": "r²SCAN", "before_relaxation": {"source": "a calculated one from the Materials Project", "space_group": "Im-3m", "cell": {"a": 3.182}, "sites": [["Al", "2a", 0, 0, 0]]}}, "values": {"formation_energy_eV_per_atom": 0.114, "energy_above_hull_meV_per_atom": 114, "cohesive_energy_eV_per_atom": 3.48, "band_gap_eV": 0.0, "states_at_fermi_level_per_eV_per_atom": 0.39, "unenhanced_sommerfeld_coefficient_mJ_per_K2_per_mol_of_atoms": 0.91, "density_g_per_cm3": 2.76, "volume_Å3_per_atom": 16.21, "magnetic_order": "none", "dimensions_of_bonding": 3, "is_polar": false, "nearest_neighbours_Å": {"Al–Al": 2.76}, "neighbours": {"Al": "14 Al (8 at 2.76 and 6 at 3.19 Å)"}}, "measured": ["Measured on Al (fcc, Fm-3m): Sommerfeld coefficient 1.36 mJ/(K²·mol of atoms).", "Measured on Al (Fm-3m): Sommerfeld coefficient 1.35 mJ/(K² mol of atoms) (from the low-temperature heat capacity).", "Measured on Al (phase not stated): Sommerfeld coefficient 1.35 mJ/(K²·mol of atoms) (normal state in 300 Oe field, low-temperature specific heat).", "Measured on Al (Fm-3m): band gap 0 eV (a metal, no gap).", "Measured on Al (phase not stated): band gap 0 eV (a metal, no gap).", "Measured on Al (Fm-3m): cohesive energy 3.36 eV per atom (sublimation energy).", "Measured on Al (Fm-3m): cohesive energy 3.39 eV per atom (0 K).", "Measured on Al (fcc, Fm-3m): cohesive energy 326 kJ/mol (heat of atomization).", "Measured on Al (phase not stated): density 2.7 g/cm³ (4.2 K, 99.7% purity).", "Measured on Al (cubic, Fm-3m): density 2.7 g/cm³ (293 K).", "Measured on Al (Fm-3m): volume 16.41 Å³/atom (diffraction).", "Measured on Al (Fm-3m): volume 16.60 Å³/atom (diffraction)."], "notes_on_the_results": {"notes": ["In a separate calculation of its elastic constants at 0 K, a strain lowered the structure's energy, so it came out mechanically unstable. These values are for it undistorted.", "Another structure of this formula, a measured one (COD 9012002) in space group Fm-3m, lies 113 meV per atom below the crystal. That structure has a formation energy of 0.001 eV per atom and 15.9 Å³ per atom, and is listed with 1 atom in its primitive cell. On its own mesh of k-points, that structure's gap is zero in r²SCAN.", "The relaxed crystal is itself among the listed phases, one from the Materials Project, and the Materials Project or the COD lists a sample in its space group.", "No moments survive from a start with parallel spins."]}, "run_times": {"relaxation_and_ground_state": ["r²SCAN single point (1 atom, 8×8×8 k-mesh, spin-polarised): 2 s on 4 vCPUs (Intel Xeon).", "r²SCAN relaxation, 3 runs (1 atom, 3 steps): from 4 s to 7 s (both of those: 18×18×18 k-mesh, spin-polarised) on 4 vCPUs, summing to 16 s.", "r²SCAN single point with band energies (1 atom, 14×14×14 k-mesh, bands at 413 k-points): 2 s on 4 vCPUs (Intel Xeon).", "Together these used 80 vCPU-seconds."]}}